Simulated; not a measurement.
{"formula": "FeOF", "space_group": "P4_12_12", "property": "refractive index and optical absorption", "method": {"name": "r²SCAN+U by independent particles, moved to HSE06's gap, without excitons, local fields, phonons or spin–orbit coupling", "program": "dft", "known_error": "We have no test on magnets, and in our tests on 54 other crystals with direct gaps over 1.2 eV, it missed the refractive index measured below the gap by 3% on average."}, "notes": ["In a magnet one shift for all transitions is crude, and those within an ion's own shell, which colour many such crystals, are missing.", "The onsets share the error of HSE06's gap. In our tests on 44 magnetic insulators of 3d metals, HSE06 missed the measured gap, mostly an edge of absorption, by 0.7 eV on average, and was usually too wide.", "The remaining notes are on the crystal's structure and ground state.", "In our tests on oxides, the gap in r²SCAN with a U missed measured ones by 0.5 eV on average, and was about as often too wide as too narrow.", "r²SCAN+U can choose the wrong magnetic order, or give one to a crystal that really has none."], "caution": "The crystal's structure or ground state is in some doubt; see the notes after the results.", "values": {"refractive_index_at_long_wavelengths": 2.0, "electronic_permittivity": 3.99, "refractive_index_at_589_nm": 2.09, "refractive_index_at_589_nm_by_polarisation": {"across c": 2.09, "along c": 2.1}, "birefringence_at_long_wavelengths": 0.024, "birefringence_at_589_nm": 0.015, "abbe_number": 13, "onset_of_direct_absorption_at_1_per_μm_eV": 3.68, "onset_above_band_gap_eV": 0.13, "onset_of_direct_absorption_at_10_per_μm_eV": 3.82, "direct_absorption_at_589_nm_per_μm": 0, "efficiency_of_an_ideal_solar_cell_0.5_μm_thick_by_direct_absorption_percent": 0.7}, "structure": {"cell": {"a": 4.74, "c": 5.95}, "sites": [["Fe", "4a", 0.0428, 0.0428, 0], ["O", "4a", 0.3197, 0.3197, 0], ["F", "4a", 0.7047, 0.7047, 0]], "relaxed_in": "r²SCAN+U (U = 2.5 eV on Fe)", "starting_structure": "a calculated one from the Materials Project"}, "ground_state": {"method": "r²SCAN+U", "program": "dft", "energy_above_hull_meV_per_atom": 26, "magnetic_order": "antiferromagnetic"}, "notes_on_the_results": {"notes": ["Every transition is moved up by 1.01 eV, which makes the least direct gap 3.60 eV, as in HSE06. The band gap in HSE06 is 3.55 eV, and without phonons nothing is absorbed between the two.", "The transition across r²SCAN+U's least direct gap, at X, is forbidden or nearly so: its Kane energy 2|p|²/m is under 0.01 eV. No transition at that point up to 3.0 eV higher has a mean Kane energy of 1 eV.", "Some polarisation reaches 1 per μm at 3.66 eV, and at 3.81 eV all of them do, a spread of 0.15 eV. By axis, it is first reached at 3.66 eV across c and 3.81 eV along c.", "Up to 11 eV, the mean ε₂, smoothed by 0.1 eV, has 5 peaks, of which the lowest in energy and the most prominent are 4.9 at 4.1 eV, 4.8 at 4.6 eV, 4.2 at 5.8 eV and 3.1 at 7.5 eV.", "The remaining notes are on the crystal's structure and ground state.", "Another structure of this formula, one from the Materials Project in space group P4_2/m, lies 24 meV per atom below the crystal."]}, "run_times": {"this_property": ["HSE06 single point with band energies (12 atoms, 54 k-points, bands at 8 k-points, spin-polarised): 33 s on 16 vCPUs (Intel Xeon).", "r²SCAN+U single point with independent-particle optics (12 atoms, 288 k-points, 144-point k-mesh for the optics, 110 bands, k·p interpolation between the k-points, spin-polarised): 2.8 min on 4 vCPUs (Intel Xeon).", "r²SCAN+U single point with independent-particle optics (12 atoms, 288 k-points, 1 k-point for the optics, 39 empty bands, spin-polarised): 3.9 min on 4 vCPUs (Intel Xeon).", "Together these used 36 vCPU-minutes."]}}